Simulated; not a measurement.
{"formula": "YZnAsO", "space_group": "P4/nmm", "property": "point defect", "of": {"defect": "Li on Zn's site"}, "method": {"name": "r²SCAN supercell at one k-point, searched from several starting structures in PBEsol, corrected for its size, and set against HSE06's band edges", "program": "VASP 6.6.1, with our DFT code for the band edges and the permittivity, and pydefect 0.10.1 for the correction", "known_error": "Twenty-four acceptors' levels were 0.26 eV from measured ones on average, and mostly too deep; formation energies were 0.5 eV off for Schottky and Frenkel pairs, nearly all in halides, and a like calculation of neutral oxygen vacancies was 0.8 eV off."}, "notes": ["Charges from +1 to −1 were calculated, in a supercell of 64 atoms whose images lie 11.1 Å apart. There, at one mean-value k-point, away from Γ, VASP relaxed eight defect structures with PBEsol, and then, with r²SCAN, the best at each charge that the defect held. A relaxation stops, often at its first step in the second functional, once it is predicted to gain under 4 meV more in the first or 8 meV in the second, and that gain is counted. One that runs out of steps may have up to 50 meV left. The size correction (after Kumagai and Oba) uses a static permittivity of 18 to 29 by axis.", "Aligned by the mean electrostatic potential, HSE06's valence-band top lies 0.22 eV below r²SCAN's, and its conduction-band bottom 0.03 eV below r²SCAN's, whose gap is 1.60 eV with the supercell's settings. Unless it is said below, a deep level stays put while those edges move, so its depth changes by that edge's shift.", "Only the nearest neighbours are listed, so longer bonds may be left out.", "The remaining notes are on the crystal's structure and ground state.", "The gap in r²SCAN is typically 20 to 30% too narrow, by our tests."], "values": {"host_band_gap_eV": 1.79, "stable_charges": [0, -1], "transition_levels": [{"charges": "0/-1", "above_valence_band_eV": 0.01, "below_conduction_band_eV": 1.79, "kind": "shallow acceptor"}], "formation_energy_with_fermi_level_at_valence_band_top_eV": {"0": 0.5, "-1": 0.51}, "formation_energy_with_fermi_level_in_mid_gap_eV": -0.39, "growth_for_these_energies": {"favours_the_defect": "most", "chemical_potentials_from_elements_at_0_K_eV": {"Li": -1.35, "Zn": -0.39}, "in_equilibrium_with": ["solid Y₂O₃ from the Materials Project", "solid YAs from the Materials Project", "solid ZnAs₂ from the Materials Project", "solid LiZnAs from the Materials Project"]}}, "structure": {"origin_choice": 2, "cell": {"a": 3.938, "c": 8.88}, "sites": [["Y", "2c", 0.25, 0.25, 0.3783], ["Zn", "2a", 0.75, 0.25, 0], ["As", "2c", 0.25, 0.25, 0.8197], ["O", "2b", 0.75, 0.25, 0.5]], "relaxed_in": "r²SCAN", "starting_structure": "a calculated one from the Materials Project"}, "ground_state": {"method": "r²SCAN", "program": "our DFT code", "energy_above_hull_meV_per_atom": 0, "magnetic_order": "none"}, "notes_on_the_results": {"notes": ["The level (0/−1) is shallow: no deeper state of its hole was found by a search that began in PBEsol, and a hydrogen-like model with a calculated band mass of 0.39 free-electron masses binds it by under 0.01 eV.", "At a charge of −1, it has 4 As at 2.57 Å and 4 Zn at 2.73 Å, where Zn had 4 As at 2.54 Å and 4 Zn at 2.78 Å.", "O₂ is taken as no richer than at 1000 K and 1 bar, and all else is at 0 K. With the Fermi level less than 1.29 eV below the conduction-band bottom its energy is below zero, so it would form until it had pushed the Fermi level back."]}, "run_times": {"this_property": ["Our DFT code, r²SCAN single point (8 atoms, 64 k-points): 6 s on 4 vCPUs (AMD EPYC).", "Our DFT code, HSE06 single point with band energies (8 atoms, 64 k-points, bands at 1 k-point): 26 s on 16 vCPUs (AMD EPYC).", "Our DFT code, r²SCAN single point with band energies (8 atoms, 128 k-points, bands at 4 k-points): 5 s on 4 vCPUs (AMD EPYC).", "Our DFT code, r²SCAN DFPT Γ-point phonons, permittivity and Born charges with their ground state (8 atoms, 100 k-points, 500-point k-mesh for the density and further k-points of its own for the field's response): 59 s on 16 vCPUs (AMD EPYC).", "pydefect, finite-size charge corrections, 7 runs: 2 to 4 s each on 4 vCPUs, summing to 18 s.", "Its runs, timed or not, include those on the perfect crystal, and any on an element, but not those behind its hull of competing phases."]}}